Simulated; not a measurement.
{"formula": "KLiTe", "space_group": "P4/nmm", "property": "quasiparticle band gap", "method": {"name": "G₀W₀ from r²SCAN, without phonons or spin–orbit coupling, but for the values that name the coupling", "program": "dft", "known_error": "In our tests on 16 semiconductors with heavy atoms, none an oxide, G₀W₀ from r²SCAN missed the measured band gap by 0.2 eV on average without spin–orbit coupling, and by 0.13 with it."}, "notes": ["For the gap with spin–orbit coupling, each band edge is moved as the coupling moves it in r²SCAN.", "Excitons absorb light below this gap: by some tens of meV in a covalent semiconductor, by up to several tenths of an eV in an oxide, and by 1 to 4 eV where molecular ions or separate groups, such as NO₂⁻ or VO₄³⁻, hold them.", "The DFT code gives the quasiparticle levels, and our own scripts extrapolate them in plane waves and k-points and interpolate them onto a denser mesh of k-points."], "caution": "Some of these results are doubtful; see the notes after them.", "structure": {"origin_choice": 2, "cell": {"a": 4.806, "c": 7.647}, "sites": [["K", "2c", 0.25, 0.25, 0.3355], ["Li", "2a", 0.75, 0.25, 0], ["Te", "2c", 0.25, 0.25, 0.7999]], "relaxed_in": "r²SCAN+rVV10", "starting_structure": "a measured one from the Crystallography Open Database"}, "values": {"band_gap_eV": 4.3, "gap_type": "direct, or nearly so", "valence_top_at": "Γ", "conduction_bottom_at": "Γ", "least_direct_gap_eV": 4.3, "numerical_error_eV": 0.06, "quasiparticle_weight_at_valence_top": 0.79, "quasiparticle_weight_at_conduction_bottom": 0.82, "gap_between_the_same_states_in_r²SCAN_eV": 3.18, "gap_between_the_same_states_with_bare_exchange_eV": 8.7, "band_gap_with_spin_orbit_eV": 4.05, "least_direct_gap_with_spin_orbit_eV": 4.05}, "ground_state": {"method": "r²SCAN+rVV10", "program": "dft", "energy_above_hull_meV_per_atom": 0, "band_gap_eV": 3.11, "band_gap_with_spin_orbit_eV": 2.86, "magnetic_order": "none"}, "notes_on_the_results": {"notes": ["G₀W₀ starts from r²SCAN without rVV10, whose gap on this structure is 3.18 eV.", "Other k-points, in another valley or along a flat band, lie so near an edge in energy that whether the gap is direct is too close to tell. Taken at face value, the valence band is 0.02 eV lower at Z than at Γ.", "On 32 k-points, with the screening and the empty bands cut off at 100 eV, G₀W₀'s gap is an unconverged 4.16 eV. Extrapolating the mesh, from 18 and 32 points, changes that by 0.00 eV. Extrapolating the basis, by runs with harder PAW files and cutoffs of up to 260 eV on a coarser mesh, and by a remainder that is fitted to higher cutoffs in small cells, changes it by +0.13 eV. The numerical error is about ±0.06 eV, mostly from the basis.", "The remaining notes are on the crystal's structure and ground state.", "Learned potentials relaxed some other structures of this formula and put them higher, and DFT didn't calculate them, so one may still be lower."]}, "run_times": {"this_property": ["G₀W₀@r²SCAN quasiparticle energies with their ground state, 6 runs (6 atoms): from 9 s (4 k-points, 429 bands, 100 eV screening cutoff) to 62 s (4 k-points, 1,709 bands, 260 eV screening cutoff) on 4 vCPUs, summing to 2.3 min.", "r²SCAN+rVV10 single point with band energies (6 atoms, 75 k-points, bands at 8 k-points): 5 s on 4 vCPUs (AMD EPYC).", "r²SCAN single point, 2 runs (6 atoms): 5 s (75 k-points) and 6 s (216 k-points) on 4 vCPUs (Intel Xeon).", "r²SCAN single point with band energies, 2 runs (6 atoms, 75 k-points): 5 s (bands at 11 k-points) and 7 s (bands at 58 k-points) on 4 vCPUs (Intel Xeon).", "r²SCAN+SOC single point with band energies (6 atoms, 75 k-points, with a search for the band edges over many further k-points): 6 s on 16 vCPUs (AMD EPYC).", "Together these used 13 vCPU-minutes."]}}